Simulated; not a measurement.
{"formula": "SrAsSe3", "space_group": "P2_1/c", "property": "electric field gradients and quadrupole couplings", "method": {"name": "r²SCAN+rVV10", "program": "dft", "known_error": "In our tests on 74 crystals, 83 quadrupole couplings of various elements lay typically 10% from the measured ones, and within 25% four times in five, though small ones can be far off."}, "notes": ["The gradients are for atoms at rest. Vzz is the tensor's principal value of largest size. A coupling is the size of eQVzz/h, for the isotope's tabulated quadrupole moment Q (Stone, IAEA, INDC(NDS)-0833, 2021). A site's number counts its element's sites in the structure's order.", "The remaining notes are on the crystal's structure and ground state.", "The gap in r²SCAN+rVV10 is typically 20 to 30% too narrow, by our tests."], "caution": "Some of these results are doubtful; see the notes after them.", "structure": {"cell": {"a": 7.15, "b": 7.925, "c": 11.93, "beta": 124.54}, "sites": [["Sr", "4e", 0.2142, 0.1125, 0.2521], ["As", "4e", 0.1375, 0.6118, 0.07], ["Se", "4e", 0.1046, 0.1867, 0.9411], ["Se", "4e", 0.2872, 0.7081, 0.9533], ["Se", "4e", 0.3939, 0.0107, 0.7782]], "relaxed_in": "r²SCAN+rVV10", "starting_structure": "a calculated one from the Alexandria database"}, "values": {"sites": {"Sr": {"Vzz_1e21_V_per_m2": -2.4, "asymmetry": 0.42, "isotope": "87Sr", "quadrupole_coupling_size_MHz": 17.7, "highest_NQR_line_MHz": 2.9}, "As": {"Vzz_1e21_V_per_m2": -1.04, "asymmetry": 0.86, "Vzz_axis": "at 17° to its shortest bond (to Se)", "isotope": "75As", "quadrupole_coupling_size_MHz": 7.85, "highest_NQR_line_MHz": 4.38}, "Se1": {"Vzz_1e21_V_per_m2": 49.6, "asymmetry": 0.0}, "Se2": {"Vzz_1e21_V_per_m2": 49.8, "asymmetry": 0.13}, "Se3": {"Vzz_1e21_V_per_m2": 51.3, "asymmetry": 0.08}}}, "ground_state": {"method": "r²SCAN+rVV10", "program": "dft", "energy_above_hull_meV_per_atom": 13, "magnetic_order": "none"}, "notes_on_the_results": {"notes": ["By Löwdin's projections, As's p orbital along the axis of Vzz holds 0.98 electrons, and the two across it 0.99 each on average. These counts move charge from anions to cations, so they compare only between sites with like neighbours, and to about 0.03 electron. In our tests an imbalance of under 0.2 electron followed the gradient poorly.", "Where the asymmetry is near 1, Vzz's sign and axis say little.", "The remaining notes are on the crystal's structure and ground state.", "The crystal lies 13 meV per atom above another structure of this formula, one built by analogy with a form of SrSbSe₃, in space group P2_12_12_1."]}, "run_times": {"this_property": ["r²SCAN+rVV10 single point with electric field gradients (20 atoms, 72 k-points): 11 s on 16 vCPUs (AMD EPYC).", "r²SCAN+rVV10 single point (20 atoms, 72 k-points): 24 s on 16 vCPUs (AMD EPYC).", "Together these used 9.3 vCPU-minutes."]}}